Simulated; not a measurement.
{"formula": "Ag3AuSe2", "space_group": "I4_132", "property": "lattice thermal conductivity", "of": {"temperature_K": 600}, "method": {"name": "the phonons' Boltzmann equation with three-phonon, four-phonon and isotope scattering, and wave-like tunnelling between branches, on forces from r²SCAN", "program": "The DFT code, phono3py 4.13 and FourPhonon 1.3, with our own scripts for the force constants", "known_error": "In our tests near 300 K, some in PBEsol, crystals that were too anharmonic for this method or had imaginary modes came out at 0.3 to 4 times the measured value."}, "notes": ["Wavevectors q are in the reciprocal axes of the conventional cell.", "The values leave out spin–orbit coupling.", "The remaining notes are on the crystal's structure and ground state.", "r²SCAN puts Cu's and Ag's filled d levels too high, so such a compound's gap is typically 0.6 to 1.1 eV too narrow, and can close."], "caution": "Some of these results are doubtful; see the notes after them.", "structure": {"cell": {"a": 10.036}, "sites": [["Ag", "24f", 0.3708, 0, 0.25], ["Au", "8a", 0.125, 0.125, 0.125], ["Se", "16e", 0.2675, 0.2675, 0.2675]], "relaxed_in": "r²SCAN", "starting_structure": "a measured one from the Crystallography Open Database"}, "values": {"conductivity_W_per_m_K": null}, "ground_state": {"method": "r²SCAN", "program": "dft", "energy_above_hull_meV_per_atom": 0, "magnetic_order": "none"}, "notes_on_the_results": {"notes": ["The conductivity isn't settled, since in displacements as large as thermal motion's at 600 K the cubic forces are 43.9% of the harmonic ones, and we trust force constants of the lattice at rest only up to 30%. The fitted force constants give no imaginary phonon.", "Its phonons' widths are on average 43.0% of their frequencies, counting none as over 100%, where we trust this perturbation theory only up to 8%. Without four-phonon scattering, whose calculated rates are unsure once they are so high, the mean width would be 23.0%. The solution itself came to 0.26 W/(m K), as a mean over directions. That and the figures below may be far off, and count as no values. In our tests, crystals that were too anharmonic mostly came out at 0.4 to 0.9 times their measured conductivities, but CuI at 4 times. The force constants were fitted to the forces in 46 randomly displaced supercells, with Born charges found by perturbation theory with r²SCAN.", "The heat capacity is 1.96 MJ/(m³ K). In displacements as large as classical thermal motion's, the cubic forces are 44% of the harmonic ones. The strongest bonds set that figure, which says little of a loosely held atom. Over all the modes, most of which carry little heat, the phonons' widths are on average 43.0% of their frequencies, and would be 23.0% without four-phonon scattering. Four-phonon collisions make 33% of the scattering of those that carry the heat.", "Half of the heat is carried by phonons below 19 cm⁻¹, and nine tenths below 108, in a spectrum that reaches 218 and whose widest gap runs from 184 to 211. Half is carried by free paths of over 2.5 nm, in modes that hold 0.42% of the heat capacity. Half is carried by phonons that are faster than 1.0 km/s, and half by those that live longer than 1.9 ps. These medians follow whichever modes still carry the heat, so more scattering can raise them.", "By frequency, in steps of 20 cm⁻¹ from zero, the shares of the heat are 59, 20, 4, 3, 2, 4 and 4%, with 3% above 140. By branch, counted from the lowest at each wavevector, the first 6 carry 25, 20, 26, 2, 0 and 0%, and the other 66 together 25%.", "These are the 8 modes with the largest shares of the heat on this mesh of 343 wavevectors, each with its number of equivalent wavevectors, its frequency, speed and lifetime, and their joint share: branch 3 at q = (1/7, 1/7, 0), ×12, 19 cm⁻¹, 2.6 km/s, 3.4 ps, 21.9%; branch 1 at q = (1/7, 1/7, 0), ×12, 7 cm⁻¹, 1.0 km/s, 9.2 ps, 9.2%; branch 2 at q = (1/7, 1/7, 0), ×12, 9 cm⁻¹, 1.2 km/s, 4.5 ps, 6.4%; branch 2 at q = (2/7, 1/7, 1/7), ×24, 14 cm⁻¹, 1.2 km/s, 2.2 ps, 4.3%; branch 1 at q = (2/7, 1/7, 1/7), ×24, 13 cm⁻¹, 1.1 km/s, 2.6 ps, 4.0%; branch 3 at q = (2/7, 0, 0), ×6, 25 cm⁻¹, 2.2 km/s, 1.8 ps, 3.3%; branch 1 at q = (3/7, 2/7, 1/7), ×48, 19 cm⁻¹, 0.92 km/s, 1.3 ps, 2.6%; branch 2 at q = (3/7, 2/7, 1/7), ×48, 21 cm⁻¹, 0.98 km/s, 1.0 ps, 2.3%. The modes nearest Γ also stand for the longer waves that the mesh misses, so their shares, and those of the lowest frequencies, depend on the mesh. The four-phonon rates are sampled at random, so the lifetime and share of a mode that is scattered mostly that way can be far off.", "It would be 11% higher without four-phonon scattering, the same with one isotope of each element, and the same by relaxation times. Tunnelling between modes gives 79% of it, or 0.21 W/(m K), which is left out of the shares of the heat above. Our own correction for the longest sound waves, which phono3py's mesh samples poorly, gives 4% of the conductivity. In grains of 100 nm, whose walls scatter every phonon, it is 0.26 W/(m K), or 100% as much. That includes 0.21 W/(m K) of tunnelling, which was calculated again with the walls' scattering added to the modes' widths. Of the heat in those grains, tunnelling aside, half is carried below 19 cm⁻¹ and nine tenths below 110, and the lowest three branches carry 70%. Tunnelling isn't calculated again for the mean values without four-phonon scattering and with one isotope of each element, but is held at 0.21 W/(m K).", "By the fitted force constants, the lowest optical mode at Γ is 30 cm⁻¹, with 59% of its kinetic energy on Ag, 26% on Au and 15% on Se; and the lowest mode of the waves that double the cell, at N, is 22 cm⁻¹, moving the atoms mostly across the wavevector, with 43% of its kinetic energy on Ag, 36% on Au and 21% on Se. Under 40 cm⁻¹ the fit can be off by tens of cm⁻¹, and can hide a weak instability. A mode can be low because its atoms are heavy, so these shares needn't show which atom is held most loosely.", "At 600 K its phonons are strongly damped. Heat then also shifts their frequencies, which is left out, and can change the value by a third or more.", "A separate calculation of its harmonic spectrum, by frozen waves, found no imaginary mode at its own wavevectors.", "The remaining notes are on the crystal's structure and ground state.", "The ground state's band edges weren't searched for again with spin–orbit coupling, so its gap with that may be too wide."]}, "run_times": {"this_property": ["Drawing of randomly displaced supercells: 2 s on 4 vCPUs (AMD EPYC).", "r²SCAN single point, 50 runs: from 48 s (72 atoms, 12 k-points) to 2.8 min (120 atoms, 16 k-points) on 16 vCPUs (AMD EPYC), summing to 82 min.", "r²SCAN DFPT permittivity and Born charges with their ground state (24 atoms, 5×5×5 k-mesh, further k-points of its own for the field's response): 2.5 min on 16 vCPUs (AMD EPYC).", "phono3py and FourPhonon, phonon Boltzmann transport with three-phonon scattering and randomly sampled four-phonon processes, after a fit of force constants to given forces (24 atoms, 343 three-phonon q-points): 2.2 min on 16 vCPUs (Intel Xeon).", "Together these used 23 vCPU-hours."]}}